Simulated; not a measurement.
{"formula": "Ca2Pd(PO4)2", "space_group": "C2/m", "property": "band gap", "method": {"name": "HSE06, without phonons or spin–orbit coupling, but for the values that name the coupling", "program": "dft", "known_error": "We have no test on such crystals, and in our tests on nine compounds of Pd, Pt or Ir without moments, none an oxide, fluoride or chloride, HSE06 missed the measured gap by 0.3 eV on average, either way."}, "notes": ["If this gap lies between the filled and the empty d levels of Pd, excitations within that shell can absorb light far below it.", "HSE06's band edges were sought on its k-mesh, at points where the ground state's bands lie at or near their edges, and where its own levels pointed to a narrower gap. So a place that symmetry doesn't fix is usually taken from those bands, and is only rough.", "Coordinates of k are in the reciprocal axes of the conventional cell."], "structure": {"cell": {"a": 11.203, "b": 5.095, "c": 6.298, "beta": 107.99}, "sites": [["Ca", "4i", 0.3349, 0, 0.2786], ["Pd", "2a", 0, 0, 0], ["P", "4i", 0.3465, 0, 0.7756], ["O", "4i", 0.2147, 0, 0.6108], ["O", "4i", 0.4478, 0, 0.6629], ["O", "8j", 0.1425, 0.258, 0.0656]], "relaxed_in": "r²SCAN", "starting_structure": "a calculated one, made by putting other elements into a structure from the Materials Project or the Crystallography Open Database and relaxing it with the learned potential PET-OMat"}, "values": {"band_gap_eV": 3.68, "gap_type": "direct", "valence_top_at": "near k = (0, 0.49, 0.5)", "conduction_bottom_at": "near k = (0, 0.49, 0.5)", "least_direct_gap_eV": 3.68, "band_gap_with_spin_orbit_eV": 3.65}, "ground_state": {"method": "r²SCAN", "program": "dft", "energy_above_hull_meV_per_atom": 37, "band_gap_eV": 2.01, "magnetic_order": "none"}, "notes_on_the_results": {"notes": ["The valence bands are as high at the zone-boundary point k = (0.5, 0.5, −0.5), to within 0.01 eV.", "The gap with spin–orbit coupling is HSE06's, less the 0.03 eV that the coupling takes from the gap in r²SCAN on this structure."]}, "run_times": {"this_property": ["HSE06 single point with band energies (13 atoms, 50 k-points, bands at 6 k-points): 16 s on 16 vCPUs (AMD EPYC).", "r²SCAN+SOC single point with band energies (13 atoms, 50 k-points, with a search for the band edges over many further k-points): 15 s on 16 vCPUs (AMD EPYC).", "Together these used 8.3 vCPU-minutes.", "Of these, the runs added for a study of the band edges with spin–orbit coupling (methods run: r²SCAN+SOC) used 4.0 vCPU-minutes.", "A calculation may also rest on runs that weren't added for it."]}}